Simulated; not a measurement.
{"material": "amorphous SiO₂/largely crystalline HfO₂ with an oxide layer of 75% Tl and 25% Ti", "family": "dipole layers between amorphous silica and largely crystalline hafnia", "design": {"dopant": "Tl", "codopant": "Ti", "share": 25}, "added_cations_1e14_per_cm2": {"Ti": 1.81, "Tl": 5.44}, "method": "Learned potentials made this structure. NEP89 quenched the two films, and PET-MAD relaxed them, and then, with every mass set to 25 u, melted the middle of the stack at 5000 K, held it at 3200 K for 4.5 ps, cooled it to 1400 K in 9 ps and then to 100 K, and relaxed it. r²SCAN at 500 eV (PAW, Γ point, dipole correction) then relaxed it for up to 12 steps, towards 0.12 eV/Å. Atoms tagged 0 stayed where the potentials put them, and those tagged 2 moved as one body. The undoped stacks' and crystalline oxides' values were calculated beforehand in the DFT code, with the same PAW files. A threshold shift is the vacuum step of a blank, which is the same stack with a layer of HfO₂, less this stack's.", "check_against_measurements": "This method missed its check: for six elements, differences between mean shifts were 0.32 V off, where 0.25 was allowed and predicting no change gives 0.44. That supports a large change's direction, and not its size. The other quantities are unchecked. Measured with Ti alone, in other stacks: about +0.25 V for 1 nm of its oxide (Maeng et al., Applied Physics Letters 96, 082905, 2010). No measured shift was compared for Tl.", "limits": "There is no silicon channel, gate metal or fixed charge, and the layer was put at the interface by hand. The potentials have no explicit long-range electrostatics. PET-MAD's energies favour large dipoles more than r²SCAN's do, so it probably exaggerates differences between layers. The slab's free faces can set its gap. The melt's height is fixed by an assumed volume for each oxide, which the added thickness mostly repeats.", "note": "This is one small glass. Its step scatters from glass to glass by 0.6 to 1.2 V, depending on the layer, so only the mean of many is a prediction. A state's shares are as the DFT code divides it among the atoms, and another division would give other shares.", "zero_of_the_shifts": "The blank only adds HfO₂ to HfO₂, which should shift nothing, yet its vacuum step lies 0.26 ± 0.05 V from that of the stack with no layer, for an unknown cause. So the zero of these shifts is unsure by about that much, and those from the blank were mostly more negative than the measured ones.", "threshold_shift_of_all_cells_V": {"mean": -0.962, "standard_error": 0.072, "cells": 125, "mean_from_the_stack_with_no_layer": -0.69}, "r2SCAN": {"vacuum_step_hafnia_less_silica_eV": -1.001, "slab_gap_eV": 3.359, "highest_filled_state_shares": {"O": 0.58, "Si": 0.02, "Hf": 0.01, "Ti": 0.03, "Tl": 0.36}, "lowest_empty_state_shares": {"O": 0.36, "Si": 0.01, "Hf": 0.29, "Ti": 0.03, "Tl": 0.32}, "threshold_shift_V": -0.338, "largest_force_left_eV_per_angstrom": 0.091, "dopants": {"Ti": {"effective_coordination_number": 3.76, "oxygen_bond_angstrom": 1.821, "share_of_its_oxygens_on_Si": 0.22, "share_of_its_oxygens_on_Hf": 0.67}, "Tl": {"effective_coordination_number": 3.1, "oxygen_bond_angstrom": 2.579, "share_of_its_oxygens_on_Si": 0.64, "share_of_its_oxygens_on_Hf": 0.36}}, "Si_O_Si_bridges": 44, "oxygens_on_one_Si": 8, "O_O_bonds": 0}, "structure_from_the_learned_potentials": {"cell_angstrom": [10.5, 10.5, 30.0], "elements": "O Si O O O O Si O O O Si O O O Si O O Si O Si O Si O O O Si O Si Si O Si Si O O O O Si O O O O O Si O O O O O Si Si Si Si O O O O O O O O Si O O Si Si Si O O Si O Si O Hf O O O Hf Hf Hf O O O Hf Hf O O O Hf Hf O O Hf O O O O Hf O O Hf Hf Hf O O O O O O Hf O Hf O O O O O Hf O Hf Hf O Hf O Hf O O O O O O Hf O Hf O O O O O Hf Hf O O O O O O Ti Ti Tl O Tl Tl O O Tl O Tl Tl O", "tags": "101011110110010110111010100010111101110000100001001010100100000101101100222222211122122112121111122112221122211121212121212121212211221212111211111111111111111", "positions_angstrom": [[7.65, 4.007, 15.23], [9.276, 6.598, 9.212], [0.138, 0.557, 12.998], [2.996, 5.014, 5.495], [6.922, 1.814, 11.586], [2.1, 0.049, 11.383], [9.552, 6.004, 11.979], [9.139, 2.661, 13.31], [1.563, 6.036, 7.226], [8.614, 6.352, 10.662], [1.7, 0.025, 12.994], [9.256, 2.443, 7.78], [2.486, 1.594, 9.219], [5.166, 1.095, 13.366], [8.118, 1.306, 7.668], [9.315, 1.48, 10.882], [3.972, 5.299, 12.879], [5.619, 5.34, 8.766], [4.571, 0.872, 10.858], [3.131, 0.508, 10.261], [8.614, 5.173, 13.008], [3.418, 9.474, 7.749], [3.991, 3.061, 14.515], [8.483, 7.932, 8.694], [4.784, 3.224, 11.77], [4.455, 5.193, 6.198], [5.246, 6.572, 5.836], [1.819, 4.564, 6.562], [5.376, 1.759, 11.924], [4.248, 5.209, 7.856], [3.982, 1.449, 14.468], [1.108, 3.92, 10.614], [2.672, 4.397, 10.662], [0.22, 5.107, 11.253], [0.328, 7.123, 9.158], [2.597, 5.118, 15.143], [10.092, 1.894, 12.239], [0.89, 2.709, 11.672], [0.644, 3.569, 9.067], [4.739, 2.2, 7.912], [10.146, 8.079, 6.784], [4.772, 8.794, 7.173], [6.385, 4.39, 16.234], [6.522, 4.073, 8.247], [7.016, 1.912, 6.634], [3.622, 9.763, 9.352], [6.17, 6.789, 8.294], [7.722, 9.844, 10.932], [5.922, 2.996, 7.156], [5.887, 7.631, 6.92], [7.822, 0.892, 10.6], [8.675, 8.676, 7.268], [1.906, 9.081, 13.584], [8.685, 10.321, 7.317], [2.541, 1.146, 13.783], [0.257, 4.085, 6.459], [2.465, 3.141, 7.084], [10.189, 7.307, 12.62], [2.119, 8.528, 7.602], [7.323, 1.287, 9.083], [10.026, 3.853, 7.913], [3.101, 0.407, 7.016], [5.366, 3.873, 5.896], [3.963, 4.658, 14.43], [0.922, 7.451, 7.665], [8.869, 4.046, 14.154], [5.28, 5.116, 15.25], [9.201, 5.213, 8.313], [4.111, 4.609, 11.397], [5.135, 5.352, 10.325], [3.167, 1.871, 7.764], [7.318, 8.254, 6.43], [9.747, 2.486, 22.975], [8.392, 9.489, 24.436], [3.142, 5.985, 24.446], [8.392, 5.985, 24.437], [9.76, 5.984, 22.969], [7.091, 4.233, 24.075], [9.76, 9.487, 22.967], [9.517, 6.05, 20.87], [4.149, 0.698, 18.795], [6.977, 5.811, 20.392], [1.845, 7.735, 24.076], [7.097, 7.736, 24.067], [5.952, 2.994, 16.985], [8.334, 0.749, 22.486], [5.942, 2.488, 24.504], [0.262, 2.394, 18.922], [8.025, 7.723, 20.426], [3.084, 4.228, 22.495], [9.467, 2.494, 20.879], [1.837, 0.737, 24.083], [6.971, 2.824, 20.084], [4.221, 9.479, 20.775], [6.339, 9.328, 17.066], [6.951, 9.536, 20.552], [5.558, 9.531, 19.004], [0.69, 2.486, 24.505], [5.613, 4.233, 22.691], [5.375, 2.362, 18.836], [3.101, 4.234, 20.432], [4.508, 5.986, 22.973], [0.364, 4.233, 22.692], [5.952, 5.991, 24.495], [6.708, 7.751, 18.857], [6.654, 0.775, 18.811], [3.096, 7.738, 22.491], [5.612, 0.74, 22.691], [4.496, 2.487, 22.982], [10.252, 4.336, 14.921], [2.81, 0.682, 20.321], [4.261, 6.023, 20.847], [5.953, 9.484, 24.497], [0.722, 5.778, 17.148], [5.623, 7.737, 22.679], [9.36, 0.941, 18.882], [7.09, 0.738, 24.074], [9.708, 4.251, 18.929], [4.507, 9.487, 22.975], [0.086, 9.571, 18.992], [3.133, 2.488, 24.464], [2.802, 7.815, 20.314], [8.334, 4.227, 22.487], [8.34, 4.256, 20.425], [0.7, 5.989, 24.5], [9.174, 7.509, 18.782], [3.141, 9.489, 24.447], [1.77, 2.686, 20.231], [0.364, 0.74, 22.692], [3.083, 0.749, 22.496], [5.476, 6.102, 19.035], [1.798, 5.784, 20.17], [1.839, 4.233, 24.082], [8.384, 2.488, 24.455], [1.286, 7.902, 18.843], [0.374, 7.736, 22.682], [4.274, 2.445, 20.799], [8.347, 7.738, 22.482], [8.025, 0.854, 20.329], [0.174, 6.152, 19.008], [9.445, 9.461, 20.717], [0.7, 9.483, 24.498], [4.349, 0.646, 15.769], [1.709, 9.509, 20.67], [4.382, 4.281, 18.867], [6.576, 5.429, 17.465], [1.132, 4.437, 16.077], [7.997, 8.324, 17.207], [5.89, 8.42, 10.851], [1.371, 0.622, 18.783], [2.056, 7.502, 11.787], [7.026, 0.844, 15.779], [8.238, 7.471, 15.784], [9.504, 9.433, 17.265], [0.365, 7.886, 15.402], [4.177, 7.739, 18.8], [4.024, 8.761, 15.784], [8.571, 9.104, 13.298], [1.102, 3.042, 17.221]]}, "structure_after_r2SCAN": {"cell_angstrom": [10.5, 10.5, 30.0], "elements": "O Si O O O O Si O O O Si O O O Si O O Si O Si O Si O O O Si O Si Si O Si Si O O O O Si O O O O O Si O O O O O Si Si Si Si O O O O O O O O Si O O Si Si Si O O Si O Si O Hf O O O Hf Hf Hf O O O Hf Hf O O O Hf Hf O O Hf O O O O Hf O O Hf Hf Hf O O O O O O Hf O Hf O O O O O Hf O Hf Hf O Hf O Hf O O O O O O Hf O Hf O O O O O Hf Hf O O O O O O Ti Ti Tl O Tl Tl O O Tl O Tl Tl O", "tags": "101011110110010110111010100010111101110000100001001010100100000101101100222222211122122112121111122112221122211121212121212121212211221212111211111111111111111", "positions_angstrom": [[7.985, 4.185, 15.288], [9.276, 6.598, 9.212], [0.21, 0.584, 13.023], [2.996, 5.014, 5.495], [6.93, 1.851, 11.575], [2.097, 0.097, 11.357], [9.654, 6.076, 11.952], [9.264, 2.745, 13.324], [1.563, 6.036, 7.226], [8.656, 6.384, 10.678], [1.796, 0.119, 12.983], [9.256, 2.443, 7.78], [2.486, 1.594, 9.219], [5.206, 1.193, 13.397], [8.118, 1.306, 7.668], [9.317, 1.456, 10.93], [4.053, 5.351, 12.827], [5.619, 5.34, 8.766], [4.591, 0.845, 10.885], [3.154, 0.518, 10.252], [8.735, 5.272, 13.009], [3.418, 9.474, 7.749], [4.043, 3.196, 14.554], [8.483, 7.932, 8.694], [4.75, 3.219, 11.726], [4.455, 5.193, 6.198], [5.246, 6.572, 5.836], [1.819, 4.564, 6.562], [5.386, 1.783, 11.919], [4.248, 5.209, 7.856], [4.008, 1.579, 14.479], [1.139, 3.936, 10.595], [2.7, 4.417, 10.621], [0.283, 5.139, 11.232], [0.328, 7.123, 9.158], [2.903, 5.413, 15.184], [10.145, 1.905, 12.244], [0.923, 2.715, 11.633], [0.644, 3.569, 9.067], [4.739, 2.2, 7.912], [10.146, 8.079, 6.784], [4.772, 8.794, 7.173], [6.649, 4.625, 16.146], [6.522, 4.073, 8.247], [7.016, 1.912, 6.634], [3.622, 9.763, 9.352], [6.17, 6.789, 8.294], [7.666, 9.856, 10.918], [5.922, 2.996, 7.156], [5.887, 7.631, 6.92], [7.818, 0.897, 10.607], [8.675, 8.676, 7.268], [2.154, 9.195, 13.55], [8.685, 10.321, 7.317], [2.598, 1.312, 13.711], [0.257, 4.085, 6.459], [2.465, 3.141, 7.084], [10.321, 7.382, 12.554], [2.119, 8.528, 7.602], [7.323, 1.287, 9.083], [10.026, 3.853, 7.913], [3.101, 0.407, 7.016], [5.366, 3.873, 5.896], [4.157, 4.787, 14.394], [0.922, 7.451, 7.665], [9.117, 4.167, 14.132], [5.584, 5.197, 15.035], [9.201, 5.213, 8.313], [4.129, 4.626, 11.369], [5.165, 5.364, 10.32], [3.167, 1.871, 7.764], [7.318, 8.254, 6.43], [10.152, 2.858, 22.899], [8.797, 9.862, 24.36], [3.546, 6.358, 24.37], [8.796, 6.357, 24.361], [10.165, 6.357, 22.893], [7.495, 4.605, 23.999], [10.164, 9.859, 22.891], [9.916, 6.417, 20.79], [4.535, 1.059, 18.746], [7.38, 6.145, 20.257], [2.25, 8.108, 24.0], [7.502, 8.108, 23.991], [6.197, 3.257, 16.92], [8.738, 1.122, 22.41], [6.347, 2.86, 24.428], [0.642, 2.742, 18.871], [8.421, 8.076, 20.354], [3.488, 4.6, 22.419], [9.882, 2.846, 20.803], [2.242, 1.11, 24.007], [7.382, 3.171, 20.026], [4.616, 9.834, 20.699], [6.7, 9.671, 16.991], [7.35, 9.885, 20.481], [5.945, 9.892, 18.943], [1.094, 2.858, 24.429], [6.017, 4.606, 22.615], [5.752, 2.707, 18.819], [3.492, 4.604, 20.368], [4.912, 6.358, 22.897], [0.769, 4.606, 22.616], [6.357, 6.363, 24.419], [7.097, 8.107, 18.788], [7.04, 1.126, 18.749], [3.501, 8.11, 22.415], [6.016, 1.112, 22.615], [4.9, 2.859, 22.906], [10.564, 4.49, 14.763], [3.194, 1.044, 20.253], [4.66, 6.406, 20.764], [6.358, 9.857, 24.421], [0.92, 6.091, 17.03], [6.027, 8.11, 22.603], [9.745, 1.288, 18.805], [7.495, 1.111, 23.998], [10.1, 4.603, 18.876], [4.912, 9.86, 22.899], [0.474, 9.928, 18.911], [3.538, 2.861, 24.388], [3.198, 8.17, 20.224], [8.739, 4.599, 22.411], [8.74, 4.61, 20.36], [1.105, 6.362, 24.424], [9.569, 7.886, 18.716], [3.546, 9.861, 24.371], [2.177, 3.059, 20.145], [0.768, 1.112, 22.616], [3.487, 1.122, 22.42], [5.848, 6.458, 18.935], [2.195, 6.141, 20.066], [2.244, 4.605, 24.006], [8.789, 2.86, 24.379], [1.676, 8.251, 18.747], [0.779, 8.109, 22.606], [4.672, 2.813, 20.741], [8.752, 8.11, 22.406], [8.42, 1.209, 20.256], [0.556, 6.511, 18.926], [9.847, 9.82, 20.641], [1.104, 9.855, 24.422], [4.34, 0.763, 15.779], [2.106, 9.859, 20.586], [4.778, 4.633, 18.825], [6.794, 5.755, 17.295], [1.381, 4.725, 15.997], [8.361, 8.697, 17.16], [5.873, 8.412, 10.946], [1.754, 0.984, 18.732], [2.149, 7.603, 11.716], [7.201, 1.158, 15.604], [8.558, 7.787, 15.759], [9.877, 9.788, 17.181], [0.698, 8.192, 15.418], [4.559, 8.1, 18.701], [4.494, 8.89, 15.62], [8.656, 9.053, 13.307], [1.43, 3.354, 17.138]]}, "run_times": ["melt and quench of 2 cells with the learned potential PET-MAD, 64 runs (159 atoms): 1,997 to 5,311 s each on 4 vCPUs (AMD EPYC, Intel Xeon).", "r²SCAN relaxation, 125 runs (159 atoms): 112 to 1,273 s each on 16 vCPUs (AMD EPYC, Intel Xeon).", "HSE06 single point, 4 runs (159 atoms): 459 to 720 s each on 16 vCPUs (AMD EPYC)."]}